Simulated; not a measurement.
{"formula": "TaIrAl2", "space_group": "P4/mmm", "property": "electric field gradients and quadrupole couplings", "method": {"name": "r²SCAN", "program": "dft", "known_error": "These runs use's own PAW data, which differ from the ground state's."}, "notes": ["The gradients are for atoms at rest. Vzz is the tensor's principal value of largest size. A coupling is the size of eQVzz/h, for the isotope's tabulated quadrupole moment Q (Stone, IAEA, INDC(NDS)-0833, 2021).", "Spin–orbit coupling is left out, which can move the gradients at and beside Ta and Ir. In our tests it moved some heavy elements' by next to nothing, and Bi's in Bi₂Se₃ by over half."], "caution": "Some of these results are doubtful; see the notes after them.", "values": {"sites": {"Ta": {"Vzz_1e21_V_per_m2": 19.4, "asymmetry": 0.0, "isotope": "181Ta", "quadrupole_coupling_size_MHz": 1490, "highest_NQR_line_MHz": 319}, "Ir": {"Vzz_1e21_V_per_m2": 13.6, "asymmetry": 0.0, "Vzz_axis": "along c", "isotope": "191Ir", "quadrupole_coupling_size_MHz": 269, "highest_NQR_line_MHz": 134}, "Al": {"Vzz_1e21_V_per_m2": -1.27, "asymmetry": 0.0, "isotope": "27Al", "quadrupole_coupling_size_MHz": 4.49, "highest_NQR_line_MHz": 1.35}}}, "structure": {"cell": {"a": 2.921, "c": 7.015}, "sites": [["Ta", "1a", 0, 0, 0], ["Ir", "1b", 0, 0, 0.5], ["Al", "2h", 0.5, 0.5, 0.2816]], "relaxed_in": "r²SCAN", "starting_structure": "a calculated one from the Alexandria database"}, "ground_state": {"method": "r²SCAN", "program": "dft", "energy_above_hull_meV_per_atom": 74, "magnetic_order": "none"}, "notes_on_the_results": {"notes": ["By Löwdin's projections in the DFT code, Ir's d orbitals hold 8.20 electrons, and dxy + dx²−y² − (dxz + dyz)/2 − dz² is −0.05, with z along the axis of Vzz. These counts move charge from anions to cations, so they compare only between sites with like neighbours, and to about 0.03 electron. A positive imbalance makes Vzz more positive, but uneven p orbitals, which aren't counted, often outweigh it.", "The gradient at Ir is less sure than the known error says.", "At Ta and Al, a coarser mesh of k-points may change the gradient by up to a quarter, or by 0.04 × 10²¹ V/m² where it is small."]}, "run_times": {"this_property": ["r²SCAN single point with electric field gradients (4 atoms, 15,884 k-points): 91 s on 4 vCPUs (Intel Xeon).", "r²SCAN single point with electric field gradients on a coarser k-mesh as a check (4 atoms, 6,272 k-points): 44 s on 4 vCPUs (Intel Xeon).", "r²SCAN single point (4 atoms, 3,468 k-points): 7 s on 4 vCPUs (AMD EPYC).", "Together these used 9.5 vCPU-minutes."]}}